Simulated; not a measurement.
{"material": "amorphous SiO₂/largely crystalline HfO₂ with an oxide layer of 75% Pr and 25% Zr", "family": "dipole layers between amorphous silica and largely crystalline hafnia", "design": {"dopant": "Zr", "codopant": "Pr", "share": 75}, "added_cations_1e14_per_cm2": {"Pr": 5.44, "Zr": 1.81}, "method": "Learned potentials made this structure. NEP89 quenched the two films, and PET-MAD relaxed them, and then, with every mass set to 25 u, melted the middle of the stack at 5000 K, held it at 3200 K for 4.5 ps, cooled it to 1400 K in 9 ps and then to 100 K, and relaxed it. r²SCAN in our DFT code at 500 eV (PAW, Γ point, dipole correction) then relaxed it for up to 12 steps, towards 0.12 eV/Å. Atoms tagged 0 stayed where the potentials put them, and those tagged 2 moved as one body. The undoped stacks' and crystalline oxides' values were calculated beforehand in our DFT code, with the same PAW files. A threshold shift is the vacuum step of a blank, which is the same stack with a layer of HfO₂, less this stack's. The learned potential is poor for open 4f shells, so it melted La in place of Pr, and only the DFT relaxation tells the two apart. There Pr is trivalent, with its 4f electrons held in the core, so their levels are left out of the gap.", "check_against_measurements": "This method missed its check: for six elements, differences between mean shifts were 0.32 V off, where 0.25 was allowed and predicting no change gives 0.44. That supports a large change's direction, and not its size. The other quantities are unchecked. No measured shift was compared for Pr. No measured shift was compared for Zr.", "limits": "There is no silicon channel, gate metal or fixed charge, and the layer was put at the interface by hand. The potentials have no explicit long-range electrostatics. PET-MAD's energies favour large dipoles more than r²SCAN's do, so it probably exaggerates differences between layers. The slab's free faces can set its gap. The melt's height is fixed by an assumed volume for each oxide, which the added thickness mostly repeats.", "note": "This is one small glass. Its step scatters from glass to glass by 0.6 to 1.2 V, depending on the layer, so only the mean of many is a prediction. A state's shares are as our DFT code divides it among the atoms, and another division would give other shares.", "caution": "Some of these results are doubtful; see the notes after them.", "zero_of_the_shifts": "The blank only adds HfO₂ to HfO₂, which should shift nothing, yet its vacuum step lies 0.26 ± 0.05 V from that of the stack with no layer, for an unknown cause. So the zero of these shifts is unsure by about that much, and those from the blank were mostly more negative than the measured ones.", "threshold_shift_of_all_cells_V": {"mean": -0.411, "standard_error": 0.062, "cells": 128, "mean_from_the_stack_with_no_layer": -0.146}, "r2SCAN": {"vacuum_step_hafnia_less_silica_eV": -0.883, "slab_gap_eV": 4.15, "highest_filled_state_shares": {"O": 0.94, "Si": 0.01, "Hf": 0.01, "Zr": 0.01, "Pr": 0.03}, "lowest_empty_state_shares": {"O": 0.62, "Si": 0.23, "Hf": 0.03, "Zr": 0.01, "Pr": 0.12}, "threshold_shift_V": -0.794, "largest_force_left_eV_per_angstrom": 0.116, "dopants": {"Pr": {"effective_coordination_number": 5.02, "oxygen_bond_angstrom": 2.389, "share_of_its_oxygens_on_Si": 0.58, "share_of_its_oxygens_on_Hf": 0.38}, "Zr": {"effective_coordination_number": 5.01, "oxygen_bond_angstrom": 2.083, "share_of_its_oxygens_on_Si": 0.27, "share_of_its_oxygens_on_Hf": 0.73}}, "Si_O_Si_bridges": 41, "oxygens_on_one_Si": 14, "O_O_bonds": 0}, "structure_from_the_learned_potentials": {"cell_angstrom": [10.5, 10.5, 29.0], "elements": "O O O O Si O O Si Si Si O O Si O O O O Si Si O O O O O Si Si O Si O O O O O Si Si Si O Si Si Si Si O O O O O O Si O O O O O O O O O O Si Si Si O O Si O O Si O O O Si O O O Hf O O Hf O O O Hf O O Hf O Hf Hf O O O O Hf Hf Hf O O O Hf Hf O O O O O O O Hf Hf Hf Hf O O Hf Hf O O O O Hf O O Hf Hf O Hf O Hf O O O Hf O O O O O O Hf O O O O O O Zr Pr O Pr Zr O Pr Pr O Pr O O Pr O O O O O O O", "tags": "010010111110011101101110100110101000000001110010011010100001000001101110212112121222212221121112211222222211111112221111121121121212121222221211111111111111111111111", "positions_angstrom": [[6.782, 2.084, 7.262], [8.851, 5.864, 10.006], [2.41, 1.189, 8.06], [6.141, 0.869, 5.023], [1.53, 5.913, 11.817], [6.708, 7.78, 6.291], [6.124, 6.017, 15.088], [2.342, 1.782, 12.058], [10.105, 4.948, 9.54], [6.904, 5.681, 13.668], [5.63, 5.184, 12.571], [4.824, 8.987, 5.143], [7.979, 6.825, 6.709], [0.798, 2.313, 11.727], [1.848, 9.139, 9.332], [3.37, 2.808, 12.748], [10.348, 5.186, 7.944], [3.654, 1.721, 9.23], [8.644, 7.448, 9.637], [9.706, 1.882, 7.665], [3.778, 3.348, 9.307], [8.611, 8.152, 15.745], [9.704, 3.433, 9.907], [5.014, 4.557, 7.459], [9.815, 2.229, 10.975], [10.426, 5.354, 6.329], [1.465, 5.712, 5.877], [3.306, 7.489, 17.007], [0.682, 9.804, 11.726], [2.702, 5.34, 8.155], [0.917, 5.242, 10.472], [10.083, 3.88, 5.772], [9.501, 0.896, 10.069], [9.359, 0.531, 8.499], [7.016, 2.098, 5.649], [4.957, 0.007, 5.751], [5.346, 5.989, 5.201], [6.513, 0.741, 8.119], [1.21, 9.049, 7.783], [5.143, 7.518, 5.811], [9.977, 2.309, 6.118], [7.406, 8.164, 10.298], [2.791, 0.323, 16.569], [4.437, 8.194, 16.118], [9.336, 6.486, 5.833], [7.905, 10.429, 8.138], [5.334, 1.236, 9.297], [2.366, 6.455, 7.028], [0.948, 1.643, 5.783], [7.741, 6.917, 13.145], [8.734, 2.355, 12.159], [7.331, 5.355, 6.898], [0.786, 5.505, 13.199], [8.602, 1.874, 5.309], [4.769, 5.728, 9.995], [1.222, 7.476, 7.573], [6.362, 3.542, 5.249], [3.753, 7.246, 6.674], [2.174, 0.802, 6.463], [0.96, 8.658, 10.621], [5.979, 4.816, 6.179], [10.334, 9.829, 8.058], [5.356, 10.391, 7.348], [4.13, 4.898, 8.776], [1.809, 9.721, 6.435], [1.674, 7.484, 11.473], [4.602, 6.107, 11.59], [3.577, 0.885, 5.643], [2.997, 1.237, 10.651], [4.816, 7.616, 11.979], [0.846, 10.017, 13.338], [8.545, 7.534, 8.029], [7.65, 5.54, 22.151], [3.013, 4.044, 19.152], [2.398, 6.659, 22.448], [4.155, 0.242, 19.092], [7.721, 4.293, 13.788], [9.4, 1.407, 22.449], [0.642, 1.349, 18.397], [7.648, 8.066, 21.959], [9.716, 5.004, 15.914], [4.148, 4.075, 23.548], [4.14, 2.818, 21.965], [5.898, 8.031, 23.911], [2.398, 1.41, 22.449], [5.868, 6.766, 20.295], [5.9, 6.657, 22.443], [4.148, 9.324, 23.546], [2.401, 5.225, 23.977], [9.854, 10.422, 13.929], [0.466, 3.897, 18.143], [0.645, 8.065, 21.961], [7.51, 7.74, 19.637], [8.315, 10.28, 15.292], [4.233, 2.37, 19.72], [5.902, 5.223, 23.971], [0.646, 2.816, 21.966], [6.211, 8.599, 18.096], [6.133, 0.127, 18.545], [5.899, 1.408, 22.447], [9.399, 2.78, 23.919], [2.396, 8.032, 23.917], [5.898, 10.472, 23.974], [2.4, 10.474, 23.975], [4.148, 0.293, 22.155], [7.648, 2.815, 21.963], [5.196, 2.288, 17.943], [9.21, 5.114, 17.883], [7.444, 3.063, 19.728], [0.533, 2.782, 19.806], [4.262, 5.634, 19.83], [8.114, 1.87, 15.158], [6.336, 0.418, 16.517], [0.648, 9.321, 23.546], [7.649, 9.32, 23.544], [9.399, 10.47, 23.976], [5.586, 4.067, 19.954], [0.466, 9.455, 19.28], [0.469, 6.417, 18.054], [9.438, 0.247, 18.775], [9.391, 7.036, 20.24], [7.649, 0.291, 22.157], [2.022, 4.928, 17.503], [6.619, 2.506, 16.505], [9.398, 8.029, 23.914], [0.776, 7.561, 19.676], [2.323, 1.689, 20.26], [7.65, 4.074, 23.544], [6.036, 1.481, 20.333], [9.398, 5.223, 23.973], [2.285, 3.803, 15.976], [0.649, 4.072, 23.55], [6.578, 9.122, 14.786], [5.898, 2.783, 23.915], [2.298, 6.562, 16.083], [0.649, 0.289, 22.156], [0.651, 5.538, 22.157], [2.397, 2.782, 23.921], [9.401, 6.656, 22.444], [4.14, 8.068, 21.961], [9.419, 1.643, 20.334], [4.148, 5.542, 22.156], [9.135, 4.144, 19.773], [2.45, 6.564, 20.318], [7.846, 9.713, 19.565], [6.685, 7.669, 16.248], [4.348, 10.362, 14.964], [5.712, 0.458, 13.037], [3.666, 4.444, 14.401], [2.276, 10.493, 18.352], [3.132, 5.508, 12.055], [9.742, 3.345, 14.251], [6.32, 2.491, 12.718], [5.383, 2.887, 14.966], [0.069, 7.109, 15.025], [1.411, 8.794, 14.194], [3.919, 6.201, 17.906], [6.696, 8.843, 12.273], [2.05, 0.688, 13.296], [7.903, 6.686, 17.937], [10.033, 8.133, 10.117], [7.527, 3.939, 17.676], [9.357, 10.36, 16.884], [2.48, 8.395, 18.083], [7.741, 1.532, 18.359]]}, "structure_after_r2SCAN": {"cell_angstrom": [10.5, 10.5, 29.0], "elements": "O O O O Si O O Si Si Si O O Si O O O O Si Si O O O O O Si Si O Si O O O O O Si Si Si O Si Si Si Si O O O O O O Si O O O O O O O O O O Si Si Si O O Si O O Si O O O Si O O O Hf O O Hf O O O Hf O O Hf O Hf Hf O O O O Hf Hf Hf O O O Hf Hf O O O O O O O Hf Hf Hf Hf O O Hf Hf O O O O Hf O O Hf Hf O Hf O Hf O O O Hf O O O O O O Hf O O O O O O Zr Pr O Pr Zr O Pr Pr O Pr O O Pr O O O O O O O", "tags": "010010111110011101101110100110101000000001110010011010100001000001101110212112121222212221121112211222222211111112221111121121121212121222221211111111111111111111111", "positions_angstrom": [[6.782, 2.084, 7.262], [8.822, 5.894, 10.007], [2.41, 1.189, 8.06], [6.141, 0.869, 5.023], [1.495, 5.962, 11.766], [6.708, 7.78, 6.291], [6.046, 6.107, 14.856], [2.353, 1.855, 11.999], [10.076, 4.982, 9.525], [6.871, 5.814, 13.45], [5.589, 5.257, 12.407], [4.824, 8.987, 5.143], [7.979, 6.825, 6.709], [0.789, 2.368, 11.689], [1.892, 9.148, 9.298], [3.337, 2.924, 12.657], [10.348, 5.186, 7.944], [3.663, 1.728, 9.216], [8.658, 7.489, 9.634], [9.706, 1.882, 7.665], [3.801, 3.357, 9.316], [8.59, 8.287, 15.378], [9.72, 3.448, 9.823], [5.014, 4.557, 7.459], [9.824, 2.265, 10.906], [10.426, 5.354, 6.329], [1.465, 5.712, 5.877], [3.358, 7.618, 16.656], [0.714, 9.885, 11.62], [2.702, 5.34, 8.155], [0.895, 5.282, 10.431], [10.083, 3.88, 5.772], [9.506, 0.906, 10.058], [9.359, 0.531, 8.499], [7.016, 2.098, 5.649], [4.957, 0.007, 5.751], [5.346, 5.989, 5.201], [6.513, 0.741, 8.119], [1.21, 9.049, 7.783], [5.143, 7.518, 5.811], [9.977, 2.309, 6.118], [7.449, 8.31, 10.205], [2.728, 0.539, 16.253], [4.442, 8.386, 15.766], [9.336, 6.486, 5.833], [7.905, 10.429, 8.138], [5.343, 1.247, 9.286], [2.366, 6.455, 7.028], [0.948, 1.643, 5.783], [7.583, 7.097, 12.893], [8.71, 2.457, 12.034], [7.331, 5.355, 6.898], [0.738, 5.545, 13.133], [8.602, 1.874, 5.309], [4.777, 5.806, 9.914], [1.222, 7.476, 7.573], [6.362, 3.542, 5.249], [3.753, 7.246, 6.674], [2.174, 0.802, 6.463], [0.984, 8.693, 10.584], [5.979, 4.816, 6.179], [10.334, 9.829, 8.058], [5.356, 10.391, 7.348], [4.13, 4.898, 8.776], [1.809, 9.721, 6.435], [1.676, 7.53, 11.461], [4.532, 6.177, 11.485], [3.577, 0.885, 5.643], [2.993, 1.25, 10.619], [4.634, 7.696, 11.848], [0.844, 10.133, 13.229], [8.545, 7.534, 8.029], [7.645, 5.594, 21.766], [3.091, 4.139, 18.768], [2.393, 6.713, 22.062], [4.153, 0.338, 18.713], [7.764, 4.488, 13.559], [9.395, 1.462, 22.064], [0.584, 1.501, 18.007], [7.643, 8.12, 21.574], [9.676, 5.02, 15.715], [4.143, 4.13, 23.162], [4.135, 2.873, 21.579], [5.894, 8.086, 23.525], [2.393, 1.464, 22.064], [5.891, 6.846, 19.918], [5.895, 6.712, 22.057], [4.143, 9.379, 23.16], [2.396, 5.279, 23.592], [9.894, 10.723, 13.71], [0.502, 4.152, 17.961], [0.64, 8.12, 21.576], [7.503, 7.855, 19.263], [8.287, 10.425, 14.951], [4.229, 2.457, 19.349], [5.897, 5.278, 23.586], [0.642, 2.87, 21.581], [6.199, 8.718, 17.744], [6.123, 0.238, 18.188], [5.895, 1.462, 22.062], [9.394, 2.834, 23.534], [2.391, 8.086, 23.532], [5.894, 10.526, 23.589], [2.395, 10.528, 23.59], [4.143, 0.347, 21.77], [7.643, 2.87, 21.578], [5.204, 2.4, 17.603], [9.19, 5.247, 17.652], [7.428, 3.148, 19.405], [0.501, 2.866, 19.462], [4.286, 5.72, 19.474], [8.075, 2.02, 14.849], [6.325, 0.567, 16.172], [0.644, 9.375, 23.161], [7.644, 9.374, 23.159], [9.395, 10.525, 23.59], [5.591, 4.146, 19.646], [0.447, 9.566, 18.92], [0.438, 6.641, 17.551], [9.421, 0.348, 18.416], [9.398, 7.071, 19.809], [7.644, 0.345, 21.772], [2.055, 5.065, 17.205], [6.664, 2.664, 16.226], [9.393, 8.083, 23.528], [0.776, 7.67, 19.261], [2.308, 1.762, 19.867], [7.646, 4.128, 23.159], [6.036, 1.548, 19.963], [9.393, 5.277, 23.588], [2.233, 3.884, 15.741], [0.644, 4.127, 23.165], [6.559, 9.271, 14.46], [5.893, 2.838, 23.53], [2.427, 6.618, 15.718], [0.644, 0.344, 21.771], [0.646, 5.592, 21.772], [2.393, 2.837, 23.536], [9.396, 6.711, 22.059], [4.135, 8.122, 21.576], [9.398, 1.71, 19.983], [4.143, 5.596, 21.771], [9.124, 4.201, 19.486], [2.413, 6.612, 19.91], [7.843, 9.818, 19.211], [6.68, 7.801, 15.911], [4.381, 10.588, 14.708], [5.672, 0.621, 12.764], [3.696, 4.608, 14.236], [2.246, 10.627, 18.001], [3.092, 5.53, 11.962], [9.8, 3.457, 14.011], [6.386, 2.686, 12.572], [5.391, 3.06, 14.712], [0.084, 7.163, 14.989], [1.294, 8.894, 14.107], [3.996, 6.361, 17.572], [6.452, 8.976, 12.057], [2.121, 0.727, 13.196], [7.9, 6.833, 17.559], [10.078, 8.124, 10.076], [7.496, 4.098, 17.425], [9.31, 10.438, 16.546], [2.47, 8.51, 17.696], [7.743, 1.656, 17.992]]}, "notes_on_the_results": {"known_limit": "Where our DFT code holds a lanthanide's 4f shell in the core, it uses pslibrary's PAW files with an added f projector. That projector was set by agreement with VASP, so a repeat in VASP isn't wholly independent. "}, "run_times": ["melt and quench of 2 cells with the learned potential PET-MAD, 64 runs (165 atoms): 2,134 to 5,197 s each on 4 vCPUs (AMD EPYC, Intel Xeon).", "r²SCAN relaxation in our DFT code, 128 runs (165 atoms): 143 to 984 s each on 16 vCPUs (AMD EPYC, Intel Xeon).", "HSE06 single point in our DFT code, 4 runs (165 atoms): 661 to 1,002 s each on 16 vCPUs (AMD EPYC, Intel Xeon)."]}